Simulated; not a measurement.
{"material": "amorphous Ti₀.₇Ga₀.₃O₁.₃₅N₀.₃₄ on 4H-SiC", "family": "amorphous insulators on GaN and silicon carbide", "design": {"channel": "4H-SiC", "host": "Ti", "guest": "Ga", "share": 0.3, "nitrogen": 0.2}, "what": "one periodic stack of amorphous Ti₀.₇Ga₀.₃O₁.₃₅N₀.₃₄ and 4H-SiC(0001), with two interfaces", "formula": "Ga12Ti28C120H24N16O62Si120", "method": "Quenched from the melt with the learned potential PET-MAD, and partly relaxed in r²SCAN with the channel's inner planes held. The barriers use this stack's line-up, HSE06 edges for the channel, and dielectric-dependent PBE0 edges for the vibrating glass. The channel is two mirrored halves, whose backs are capped with hydrogen and face each other across a gap.", "check_against_measurements": {"summary": "Barriers for holes were compared with 18 photoemission values from three groups, mostly of simple oxides on GaN. A change of insulator within one group's values was 0.63 eV off, against 1.03 eV for predicting no change, but among the metal oxides alone it was hardly better than predicting no change. Barriers for electrons failed the same check (1.6 eV off, no better than no change), and oxynitrides, the interface's own dipole and the other properties are unchecked.", "properties": {"barrier for holes": {"bar": "missed, with an error in a change of 0.63 eV, where 0.5 was allowed and predicting no change gives 1.03", "least_change_taken_as_resolved": "0.65 eV"}}, "failed": {"barrier for electrons": "an error in a change of 1.63 eV, against a bar of 0.50 and 1.60 for predicting no change"}}, "known_limit": "Against 12 measured cases on GaN and SiC, ten of this method's conduction edges were within about 0.8 eV, as often high as low. MgO's was about 3 eV too low, and that of an oxide of Al and Ti 1.5 eV too high. So a change in the barrier for electrons between insulators was no better than predicting none.", "caveats": ["By our own rule, a cell is partly crystallised if its cations' strongest Bragg peak is over half a perfect crystal's. Glassy ones have 0.15 to 0.4 of it, and some lie between.", "The hybrid's gaps of these glasses can miss those of real films by about 2 eV either way. Silica's is 9.9 eV against a measured 8.9 (Afanas'ev and Stesmans, 2000), and MgO's barriers on GaN are 2.3 eV for holes and 0.1 for electrons, against a measured 1.2 and 2.8 (Supardan and colleagues, 2019)."], "quench_ps": 13.8, "partly_crystallised": false, "strongest_bragg_peak_of_the_cations": 0.253, "barriers_ev": {"electrons": -0.362, "holes": 1.137}, "r2scan_gap_at_one_k_point_ev": 1.236, "largest_force_left_ev_angstrom": 0.13, "structure_from_learned_potential": {"lattice_angstrom": [[9.228, 5.328, 0.0], [-9.228, 5.328, 0.0], [0.0, 0.0, 44.977]], "sites_fractional": [["Si", 0.9989, 0.5019, 0.6087], ["Si", 0.1656, 0.8329, 0.6095], ["Si", 0.001, 0.0001, 0.6093], ["Si", 0.1648, 0.3359, 0.608], ["Si", 0.3314, 0.6679, 0.6094], ["Si", 0.3351, 0.17, 0.6084], ["Si", 0.4959, 0.5, 0.609], ["Si", 0.6703, 0.8358, 0.6097], ["Si", 0.5005, 0.998, 0.6088], ["Si", 0.6598, 0.3284, 0.6096], ["Si", 0.8337, 0.6676, 0.6093], ["Si", 0.83, 0.1658, 0.6081], ["C", 0.166, 0.6679, 0.5947], ["C", 0.3337, 0.0004, 0.5958], ["C", 0.1663, 0.168, 0.5955], ["C", 0.3308, 0.5022, 0.5946], ["C", 0.5009, 0.8319, 0.5956], ["C", 0.4987, 0.3348, 0.5944], ["C", 0.6667, 0.6674, 0.5961], ["C", 0.8353, 0.001, 0.595], ["C", 0.6637, 0.1647, 0.5945], ["C", 0.8299, 0.4983, 0.5961], ["C", 0.0002, 0.8336, 0.5949], ["C", 0.9972, 0.3339, 0.5952], ["Si", 0.1665, 0.6669, 0.5532], ["Si", 0.3334, 0.0, 0.5535], ["Si", 0.1665, 0.1668, 0.5533], ["Si", 0.3329, 0.5006, 0.5531], ["Si", 0.5003, 0.8329, 0.5535], ["Si", 0.4998, 0.3336, 0.5531], ["Si", 0.6667, 0.6669, 0.5537], ["Si", 0.8337, 0.9999, 0.5532], ["Si", 0.6658, 0.1662, 0.5531], ["Si", 0.8325, 0.4997, 0.5537], ["Si", 0.0, 0.8333, 0.5533], ["Si", 0.9995, 0.3336, 0.5532], ["C", 0.1667, 0.5, 0.5394], ["C", 0.3333, 0.8333, 0.5394], ["C", 0.1667, 1.0, 0.5394], ["C", 0.3333, 0.3333, 0.5394], ["C", 0.5, 0.6667, 0.5394], ["C", 0.5, 0.1667, 0.5394], ["C", 0.6667, 0.5, 0.5394], ["C", 0.8333, 0.8333, 0.5394], ["C", 0.6667, 1.0, 0.5394], ["C", 0.8333, 0.3333, 0.5394], ["C", 0.0, 0.6667, 0.5394], ["C", 0.0, 0.1667, 0.5394], ["Si", 0.1667, 0.5, 0.4973], ["Si", 0.3333, 0.8333, 0.4973], ["Si", 0.1667, 1.0, 0.4973], ["Si", 0.3333, 0.3333, 0.4973], ["Si", 0.5, 0.6667, 0.4973], ["Si", 0.5, 0.1667, 0.4973], ["Si", 0.6667, 0.5, 0.4973], ["Si", 0.8333, 0.8333, 0.4973], ["Si", 0.6667, 1.0, 0.4973], ["Si", 0.8333, 0.3333, 0.4973], ["Si", 0.0, 0.6667, 0.4973], ["Si", 0.0, 0.1667, 0.4973], ["C", 0.1667, 0.6667, 0.4833], ["C", 0.3333, 0.0, 0.4833], ["C", 0.1667, 0.1667, 0.4833], ["C", 0.3333, 0.5, 0.4833], ["C", 0.5, 0.8333, 0.4833], ["C", 0.5, 0.3333, 0.4833], ["C", 0.6667, 0.6667, 0.4833], ["C", 0.8333, 0.0, 0.4833], ["C", 0.6667, 0.1667, 0.4833], ["C", 0.8333, 0.5, 0.4833], ["C", 0.0, 0.8333, 0.4833], ["C", 0.0, 0.3333, 0.4833], ["Si", 0.1667, 0.6667, 0.4413], ["Si", 0.3333, 0.0, 0.4413], ["Si", 0.1667, 0.1667, 0.4413], ["Si", 0.3333, 0.5, 0.4413], ["Si", 0.5, 0.8333, 0.4413], ["Si", 0.5, 0.3333, 0.4413], ["Si", 0.6667, 0.6667, 0.4413], ["Si", 0.8333, 0.0, 0.4413], ["Si", 0.6667, 0.1667, 0.4413], ["Si", 0.8333, 0.5, 0.4413], ["Si", 0.0, 0.8333, 0.4413], ["Si", 0.0, 0.3333, 0.4413], ["C", 1.0, 0.5, 0.4275], ["C", 0.1667, 0.8333, 0.4275], ["C", 0.0, 0.0, 0.4275], ["C", 0.1667, 0.3333, 0.4275], ["C", 0.3333, 0.6667, 0.4275], ["C", 0.3333, 0.1667, 0.4275], ["C", 0.5, 0.5, 0.4275], ["C", 0.6667, 0.8333, 0.4275], ["C", 0.5, 1.0, 0.4275], ["C", 0.6667, 0.3333, 0.4275], ["C", 0.8333, 0.6667, 0.4275], ["C", 0.8333, 0.1667, 0.4275], ["Si", 1.0, 0.5, 0.3854], ["Si", 0.1667, 0.8333, 0.3854], ["Si", 0.0, 0.0, 0.3854], ["Si", 0.1667, 0.3333, 0.3854], ["Si", 0.3333, 0.6667, 0.3854], ["Si", 0.3333, 0.1667, 0.3854], ["Si", 0.5, 0.5, 0.3854], ["Si", 0.6667, 0.8333, 0.3854], ["Si", 0.5, 1.0, 0.3854], ["Si", 0.6667, 0.3333, 0.3854], ["Si", 0.8333, 0.6667, 0.3854], ["Si", 0.8333, 0.1667, 0.3854], ["C", 0.1667, 0.6667, 0.3713], ["C", 0.3333, 0.0, 0.3713], ["C", 0.1667, 0.1667, 0.3713], ["C", 0.3333, 0.5, 0.3713], ["C", 0.5, 0.8333, 0.3713], ["C", 0.5, 0.3333, 0.3713], ["C", 0.6667, 0.6667, 0.3713], ["C", 0.8333, 0.0, 0.3713], ["C", 0.6667, 0.1667, 0.3713], ["C", 0.8333, 0.5, 0.3713], ["C", 0.0, 0.8333, 0.3713], ["C", 0.0, 0.3333, 0.3713], ["H", 0.1667, 0.6667, 0.3476], ["H", 0.3333, 0.0, 0.3476], ["H", 0.1667, 0.1667, 0.3476], ["H", 0.3333, 0.5, 0.3476], ["H", 0.5, 0.8333, 0.3476], ["H", 0.5, 0.3333, 0.3476], ["H", 0.6667, 0.6667, 0.3476], ["H", 0.8333, 0.0, 0.3476], ["H", 0.6667, 0.1667, 0.3476], ["H", 0.8333, 0.5, 0.3476], ["H", 0.0, 0.8333, 0.3476], ["H", 0.0, 0.3333, 0.3476], ["Si", 0.9972, 0.5007, 0.0003], ["Si", 0.1681, 0.8352, 0.9982], ["Si", 0.0056, 0.0046, 0.9992], ["Si", 0.1658, 0.3434, 0.9969], ["Si", 0.3388, 0.6708, 0.9992], ["Si", 0.3351, 0.1742, 0.9982], ["Si", 0.5007, 0.5021, 0.0008], ["Si", 0.6675, 0.8356, 0.9999], ["Si", 0.5013, 0.0029, 0.0006], ["Si", 0.6651, 0.3384, 0.0004], ["Si", 0.8343, 0.6691, 0.0012], ["Si", 0.8342, 0.1683, 0.0008], ["C", 0.1675, 0.6686, 0.0123], ["C", 0.3332, 0.0035, 0.0125], ["C", 0.1683, 0.1743, 0.0125], ["C", 0.3339, 0.5029, 0.0136], ["C", 0.5022, 0.8372, 0.0143], ["C", 0.4991, 0.3349, 0.0145], ["C", 0.6674, 0.6702, 0.0139], ["C", 0.836, 0.0019, 0.0132], ["C", 0.6677, 0.1706, 0.0136], ["C", 0.8329, 0.5019, 0.0149], ["C", 0.0031, 0.8366, 0.0134], ["C", 0.9981, 0.3349, 0.0138], ["Si", 0.1668, 0.6672, 0.0553], ["Si", 0.3329, 0.0005, 0.0554], ["Si", 0.1673, 0.1687, 0.055], ["Si", 0.3329, 0.4999, 0.0556], ["Si", 0.5003, 0.8337, 0.0561], ["Si", 0.4993, 0.3332, 0.0561], ["Si", 0.6666, 0.6673, 0.056], ["Si", 0.8341, 0.0004, 0.0558], ["Si", 0.667, 0.1675, 0.056], ["Si", 0.8332, 0.5, 0.0564], ["Si", 0.0011, 0.8341, 0.0557], ["Si", 0.9999, 0.3334, 0.0558], ["C", 0.1667, 0.5, 0.0699], ["C", 0.3333, 0.8333, 0.0699], ["C", 0.1667, 1.0, 0.0699], ["C", 0.3333, 0.3333, 0.0699], ["C", 0.5, 0.6667, 0.0699], ["C", 0.5, 0.1667, 0.0699], ["C", 0.6667, 0.5, 0.0699], ["C", 0.8333, 0.8333, 0.0699], ["C", 0.6667, 1.0, 0.0699], ["C", 0.8333, 0.3333, 0.0699], ["C", 0.0, 0.6667, 0.0699], ["C", 0.0, 0.1667, 0.0699], ["Si", 0.1667, 0.5, 0.112], ["Si", 0.3333, 0.8333, 0.112], ["Si", 0.1667, 1.0, 0.112], ["Si", 0.3333, 0.3333, 0.112], ["Si", 0.5, 0.6667, 0.112], ["Si", 0.5, 0.1667, 0.112], ["Si", 0.6667, 0.5, 0.112], ["Si", 0.8333, 0.8333, 0.112], ["Si", 0.6667, 1.0, 0.112], ["Si", 0.8333, 0.3333, 0.112], ["Si", 0.0, 0.6667, 0.112], ["Si", 0.0, 0.1667, 0.112], ["C", 0.1667, 0.6667, 0.126], ["C", 0.3333, 0.0, 0.126], ["C", 0.1667, 0.1667, 0.126], ["C", 0.3333, 0.5, 0.126], ["C", 0.5, 0.8333, 0.126], ["C", 0.5, 0.3333, 0.126], ["C", 0.6667, 0.6667, 0.126], ["C", 0.8333, 0.0, 0.126], ["C", 0.6667, 0.1667, 0.126], ["C", 0.8333, 0.5, 0.126], ["C", 0.0, 0.8333, 0.126], ["C", 0.0, 0.3333, 0.126], ["Si", 0.1667, 0.6667, 0.168], ["Si", 0.3333, 0.0, 0.168], ["Si", 0.1667, 0.1667, 0.168], ["Si", 0.3333, 0.5, 0.168], ["Si", 0.5, 0.8333, 0.168], ["Si", 0.5, 0.3333, 0.168], ["Si", 0.6667, 0.6667, 0.168], ["Si", 0.8333, 0.0, 0.168], ["Si", 0.6667, 0.1667, 0.168], ["Si", 0.8333, 0.5, 0.168], ["Si", 0.0, 0.8333, 0.168], ["Si", 0.0, 0.3333, 0.168], ["C", 1.0, 0.5, 0.1818], ["C", 0.1667, 0.8333, 0.1818], ["C", 0.0, 0.0, 0.1818], ["C", 0.1667, 0.3333, 0.1818], ["C", 0.3333, 0.6667, 0.1818], ["C", 0.3333, 0.1667, 0.1818], ["C", 0.5, 0.5, 0.1818], ["C", 0.6667, 0.8333, 0.1818], ["C", 0.5, 1.0, 0.1818], ["C", 0.6667, 0.3333, 0.1818], ["C", 0.8333, 0.6667, 0.1818], ["C", 0.8333, 0.1667, 0.1818], ["Si", 1.0, 0.5, 0.2239], ["Si", 0.1667, 0.8333, 0.2239], ["Si", 0.0, 0.0, 0.2239], ["Si", 0.1667, 0.3333, 0.2239], ["Si", 0.3333, 0.6667, 0.2239], ["Si", 0.3333, 0.1667, 0.2239], ["Si", 0.5, 0.5, 0.2239], ["Si", 0.6667, 0.8333, 0.2239], ["Si", 0.5, 1.0, 0.2239], ["Si", 0.6667, 0.3333, 0.2239], ["Si", 0.8333, 0.6667, 0.2239], ["Si", 0.8333, 0.1667, 0.2239], ["C", 0.1667, 0.6667, 0.2379], ["C", 0.3333, 0.0, 0.2379], ["C", 0.1667, 0.1667, 0.2379], ["C", 0.3333, 0.5, 0.2379], ["C", 0.5, 0.8333, 0.2379], ["C", 0.5, 0.3333, 0.2379], ["C", 0.6667, 0.6667, 0.2379], ["C", 0.8333, 0.0, 0.2379], ["C", 0.6667, 0.1667, 0.2379], ["C", 0.8333, 0.5, 0.2379], ["C", 0.0, 0.8333, 0.2379], ["C", 0.0, 0.3333, 0.2379], ["H", 0.1667, 0.6667, 0.2617], ["H", 0.3333, 0.0, 0.2617], ["H", 0.1667, 0.1667, 0.2617], ["H", 0.3333, 0.5, 0.2617], ["H", 0.5, 0.8333, 0.2617], ["H", 0.5, 0.3333, 0.2617], ["H", 0.6667, 0.6667, 0.2617], ["H", 0.8333, 0.0, 0.2617], ["H", 0.6667, 0.1667, 0.2617], ["H", 0.8333, 0.5, 0.2617], ["H", 0.0, 0.8333, 0.2617], ["H", 0.0, 0.3333, 0.2617], ["O", 0.6461, 0.0448, 0.9066], ["O", 0.6843, 0.7016, 0.6997], ["O", 0.9554, 0.5185, 0.7448], ["Ti", 0.245, 0.7253, 0.7944], ["Ga", 0.1738, 0.7505, 0.9238], ["Ti", 0.0561, 0.7786, 0.8366], ["O", 0.2699, 0.4482, 0.6955], ["N", 0.0035, 0.8421, 0.6918], ["Ti", 0.6618, 0.5117, 0.7129], ["O", 0.0095, 0.5128, 0.6452], ["N", 0.4958, 0.4531, 0.7979], ["O", 0.4431, 0.055, 0.8557], ["Ga", 0.8387, 0.0711, 0.7337], ["Ga", 0.6272, 0.6417, 0.7815], ["N", 0.1166, 0.9671, 0.8485], ["O", 0.3573, 0.6843, 0.9635], ["N", 0.6503, 0.365, 0.74], ["Ti", 0.8313, 0.6758, 0.8924], ["O", 0.2333, 0.71, 0.753], ["N", 0.3374, 0.1806, 0.9591], ["O", 0.6774, 0.0451, 0.8133], ["O", 0.5436, 0.1825, 0.7895], ["O", 0.48, 0.497, 0.6443], ["N", 0.3635, 0.42, 0.9145], ["Ti", 0.0239, 0.2514, 0.7818], ["O", 0.503, 0.3608, 0.692], ["O", 0.7054, 0.9076, 0.7535], ["Ga", 0.9802, 0.3303, 0.9401], ["Ga", 0.5153, 0.2027, 0.6752], ["Ga", 0.3811, 0.4081, 0.8318], ["O", 0.6417, 0.3071, 0.6448], ["O", 0.0058, 0.9919, 0.6459], ["O", 0.6825, 0.5059, 0.9144], ["Ti", 0.6613, 0.9969, 0.9448], ["N", 0.1522, 0.3684, 0.9598], ["O", 0.8285, 0.1597, 0.9626], ["Ti", 0.3211, 0.085, 0.8775], ["Ti", 0.3432, 0.4848, 0.774], ["Ga", 0.3446, 0.3554, 0.6686], ["N", 0.4875, 0.6141, 0.7496], ["O", 0.6612, 0.3543, 0.9639], ["O", 0.0246, 0.0021, 0.9628], ["Ti", 0.7319, 0.2316, 0.7925], ["Ti", 0.6871, 0.0334, 0.6723], ["Ga", 0.2934, 0.5325, 0.937], ["N", 0.2547, 0.6469, 0.9065], ["O", 0.6667, 0.177, 0.6948], ["O", 0.2209, 0.7626, 0.8396], ["O", 0.8342, 0.6562, 0.9652], ["O", 0.4855, 0.2225, 0.9021], ["N", 0.9657, 0.0649, 0.7965], ["O", 0.3204, 0.6756, 0.646], ["O", 0.0319, 0.1389, 0.7412], ["Ti", 0.2012, 0.2779, 0.7257], ["Ti", 0.831, 0.8529, 0.6759], ["O", 0.3006, 0.5937, 0.801], ["O", 0.3502, 0.0123, 0.687], ["Ti", 0.2723, 0.6369, 0.8657], ["O", 0.2395, 0.9365, 0.9069], ["N", 0.1626, 0.411, 0.7515], ["O", 0.1609, 0.1203, 0.9042], ["O", 0.172, 0.6613, 0.6924], ["Ti", 0.8839, 0.5836, 0.7747], ["Ti", 0.9513, 0.3126, 0.8554], ["O", 0.8898, 0.6586, 0.8543], ["Ti", 0.4914, 0.9418, 0.8323], ["Ti", 0.1655, 0.9976, 0.6734], ["Ti", 0.8208, 0.5096, 0.9423], ["Ga", 0.5808, 0.7715, 0.7242], ["O", 0.3353, 0.1762, 0.6451], ["O", 0.8166, 0.3367, 0.9201], ["O", 0.4642, 0.7909, 0.8527], ["O", 0.7702, 0.6426, 0.7564], ["O", 0.0487, 0.7273, 0.7952], ["Ti", 0.9923, 0.6835, 0.6724], ["Ti", 0.6639, 0.2194, 0.8966], ["O", 0.8492, 0.6816, 0.646], ["O", 0.503, 0.85, 0.6961], ["O", 0.8133, 0.1542, 0.6441], ["O", 0.5204, 0.0077, 0.9638], ["Ti", 0.3443, 0.8325, 0.6741], ["O", 0.0725, 0.4983, 0.8547], ["N", 0.8207, 0.2196, 0.755], ["O", 0.312, 0.4828, 0.8599], ["O", 0.1741, 0.8468, 0.9606], ["O", 0.9308, 0.299, 0.8114], ["O", 0.9714, 0.6553, 0.9155], ["O", 0.2023, 0.3049, 0.805], ["O", 0.6998, 0.7694, 0.8107], ["Ti", 0.1323, 0.4723, 0.6717], ["O", 0.7607, 0.2655, 0.8618], ["O", 0.5019, 0.4965, 0.9647], ["N", 0.1631, 0.8314, 0.648], ["O", 0.8161, 0.5154, 0.6959], ["O", 0.1662, 0.348, 0.6445], ["Ga", 0.7644, 0.9449, 0.796], ["O", 0.2048, 0.1785, 0.6908], ["Ti", 0.7896, 0.3338, 0.7235], ["Ti", 0.1824, 0.0305, 0.9409], ["Ga", 0.5079, 0.3151, 0.7718], ["O", 0.3111, 0.243, 0.8554], ["O", 0.5025, 0.9825, 0.6457], ["Ti", 0.1048, 0.1217, 0.8271], ["O", 0.7867, 0.4334, 0.7975], ["O", 0.3404, 0.2944, 0.7507], ["O", 0.6708, 0.8499, 0.963], ["O", 0.9758, 0.4914, 0.9632], ["O", 0.049, 0.3247, 0.9009], ["O", 0.4045, 0.8927, 0.7955], ["O", 0.9957, 0.3866, 0.6996], ["Ga", 0.9881, 0.9989, 0.8794], ["Ti", 0.1328, 0.5496, 0.7319], ["N", 0.0132, 0.1641, 0.8569], ["Ti", 0.4836, 0.3712, 0.9344], ["Ti", 0.21, 0.3123, 0.889], ["N", 0.8135, 0.0, 0.6947], ["O", 0.6917, 0.8549, 0.6461], ["N", 0.8409, 0.8431, 0.8962]]}, "structure_after_r2scan": {"lattice_angstrom": [[9.228, 5.328, 0.0], [-9.228, 5.328, 0.0], [0.0, 0.0, 44.977]], "sites_fractional": [["Si", 0.9997, 0.5008, 0.609], ["Si", 0.1662, 0.8318, 0.6098], ["Si", 0.0012, 0.9991, 0.6096], ["Si", 0.1657, 0.3347, 0.6085], ["Si", 0.3318, 0.6665, 0.6096], ["Si", 0.3356, 0.169, 0.6088], ["Si", 0.4965, 0.4986, 0.6096], ["Si", 0.6703, 0.8346, 0.6098], ["Si", 0.5014, 0.9972, 0.6089], ["Si", 0.6605, 0.3273, 0.6101], ["Si", 0.8338, 0.6665, 0.6094], ["Si", 0.831, 0.1652, 0.6084], ["C", 0.1664, 0.6667, 0.5951], ["C", 0.3344, 0.9997, 0.5962], ["C", 0.1667, 0.1669, 0.5959], ["C", 0.3317, 0.501, 0.595], ["C", 0.5012, 0.8311, 0.5959], ["C", 0.4994, 0.3341, 0.5948], ["C", 0.6666, 0.6662, 0.5965], ["C", 0.8355, 0.0002, 0.5953], ["C", 0.6648, 0.1642, 0.5948], ["C", 0.8306, 0.4975, 0.5966], ["C", 0.0003, 0.8327, 0.5953], ["C", 0.9982, 0.3331, 0.5956], ["Si", 0.1666, 0.6667, 0.5533], ["Si", 0.3336, 0.9999, 0.5536], ["Si", 0.1666, 0.1667, 0.5535], ["Si", 0.333, 0.5004, 0.5533], ["Si", 0.5003, 0.8326, 0.5535], ["Si", 0.4999, 0.3334, 0.5533], ["Si", 0.6666, 0.6665, 0.5538], ["Si", 0.8338, 0.9998, 0.5534], ["Si", 0.6659, 0.166, 0.5532], ["Si", 0.8326, 0.4994, 0.5538], ["Si", 0.0001, 0.8331, 0.5534], ["Si", 0.9996, 0.3334, 0.5533], ["C", 0.1667, 0.5, 0.5394], ["C", 0.3333, 0.8333, 0.5394], ["C", 0.1667, 1.0, 0.5394], ["C", 0.3333, 0.3333, 0.5394], ["C", 0.5, 0.6667, 0.5394], ["C", 0.5, 0.1667, 0.5394], ["C", 0.6667, 0.5, 0.5394], ["C", 0.8333, 0.8333, 0.5394], ["C", 0.6667, 1.0, 0.5394], ["C", 0.8333, 0.3333, 0.5394], ["C", 0.0, 0.6667, 0.5394], ["C", 0.0, 0.1667, 0.5394], ["Si", 0.1667, 0.5, 0.4973], ["Si", 0.3333, 0.8333, 0.4973], ["Si", 0.1667, 1.0, 0.4973], ["Si", 0.3333, 0.3333, 0.4973], ["Si", 0.5, 0.6667, 0.4973], ["Si", 0.5, 0.1667, 0.4973], ["Si", 0.6667, 0.5, 0.4973], ["Si", 0.8333, 0.8333, 0.4973], ["Si", 0.6667, 1.0, 0.4973], ["Si", 0.8333, 0.3333, 0.4973], ["Si", 0.0, 0.6667, 0.4973], ["Si", 0.0, 0.1667, 0.4973], ["C", 0.1667, 0.6667, 0.4833], ["C", 0.3333, 0.0, 0.4833], ["C", 0.1667, 0.1667, 0.4833], ["C", 0.3333, 0.5, 0.4833], ["C", 0.5, 0.8333, 0.4833], ["C", 0.5, 0.3333, 0.4833], ["C", 0.6667, 0.6667, 0.4833], ["C", 0.8333, 0.0, 0.4833], ["C", 0.6667, 0.1667, 0.4833], ["C", 0.8333, 0.5, 0.4833], ["C", 0.0, 0.8333, 0.4833], ["C", 0.0, 0.3333, 0.4833], ["Si", 0.1667, 0.6667, 0.4413], ["Si", 0.3333, 0.0, 0.4413], ["Si", 0.1667, 0.1667, 0.4413], ["Si", 0.3333, 0.5, 0.4413], ["Si", 0.5, 0.8333, 0.4413], ["Si", 0.5, 0.3333, 0.4413], ["Si", 0.6667, 0.6667, 0.4413], ["Si", 0.8333, 0.0, 0.4413], ["Si", 0.6667, 0.1667, 0.4413], ["Si", 0.8333, 0.5, 0.4413], ["Si", 0.0, 0.8333, 0.4413], ["Si", 0.0, 0.3333, 0.4413], ["C", 1.0, 0.5, 0.4275], ["C", 0.1667, 0.8333, 0.4275], ["C", 0.0, 0.0, 0.4275], ["C", 0.1667, 0.3333, 0.4275], ["C", 0.3333, 0.6667, 0.4275], ["C", 0.3333, 0.1667, 0.4275], ["C", 0.5, 0.5, 0.4275], ["C", 0.6667, 0.8333, 0.4275], ["C", 0.5, 1.0, 0.4275], ["C", 0.6667, 0.3333, 0.4275], ["C", 0.8333, 0.6667, 0.4275], ["C", 0.8333, 0.1667, 0.4275], ["Si", 1.0, 0.5, 0.3854], ["Si", 0.1667, 0.8333, 0.3854], ["Si", 0.0, 0.0, 0.3854], ["Si", 0.1667, 0.3333, 0.3854], ["Si", 0.3333, 0.6667, 0.3854], ["Si", 0.3333, 0.1667, 0.3854], ["Si", 0.5, 0.5, 0.3854], ["Si", 0.6667, 0.8333, 0.3854], ["Si", 0.5, 1.0, 0.3854], ["Si", 0.6667, 0.3333, 0.3854], ["Si", 0.8333, 0.6667, 0.3854], ["Si", 0.8333, 0.1667, 0.3854], ["C", 0.1667, 0.6667, 0.3713], ["C", 0.3333, 0.0, 0.3713], ["C", 0.1667, 0.1667, 0.3713], ["C", 0.3333, 0.5, 0.3713], ["C", 0.5, 0.8333, 0.3713], ["C", 0.5, 0.3333, 0.3713], ["C", 0.6667, 0.6667, 0.3713], ["C", 0.8333, 0.0, 0.3713], ["C", 0.6667, 0.1667, 0.3713], ["C", 0.8333, 0.5, 0.3713], ["C", 0.0, 0.8333, 0.3713], ["C", 0.0, 0.3333, 0.3713], ["H", 0.1667, 0.6667, 0.3476], ["H", 0.3333, 0.0, 0.3476], ["H", 0.1667, 0.1667, 0.3476], ["H", 0.3333, 0.5, 0.3476], ["H", 0.5, 0.8333, 0.3476], ["H", 0.5, 0.3333, 0.3476], ["H", 0.6667, 0.6667, 0.3476], ["H", 0.8333, 0.0, 0.3476], ["H", 0.6667, 0.1667, 0.3476], ["H", 0.8333, 0.5, 0.3476], ["H", 0.0, 0.8333, 0.3476], ["H", 0.0, 0.3333, 0.3476], ["Si", 0.9963, 0.4974, 0.0004], ["Si", 0.167, 0.8316, 0.9986], ["Si", 0.005, 0.0013, 0.9996], ["Si", 0.1646, 0.3398, 0.9975], ["Si", 0.3377, 0.6676, 0.9994], ["Si", 0.3342, 0.1704, 0.9989], ["Si", 0.4995, 0.4987, 0.0009], ["Si", 0.6669, 0.8331, 0.0002], ["Si", 0.5009, 0.0001, 0.0009], ["Si", 0.6643, 0.3353, 0.0009], ["Si", 0.8337, 0.6657, 0.0013], ["Si", 0.8336, 0.1655, 0.0011], ["C", 0.1668, 0.6654, 0.0124], ["C", 0.3327, 0.0002, 0.0127], ["C", 0.1676, 0.1713, 0.0129], ["C", 0.3335, 0.5003, 0.0138], ["C", 0.5012, 0.8344, 0.0145], ["C", 0.4988, 0.3325, 0.0148], ["C", 0.6668, 0.6673, 0.0138], ["C", 0.8358, 0.9995, 0.0135], ["C", 0.6672, 0.168, 0.0138], ["C", 0.8327, 0.4992, 0.0151], ["C", 0.002, 0.8334, 0.0136], ["C", 0.9974, 0.3323, 0.0141], ["Si", 0.1665, 0.6665, 0.0553], ["Si", 0.3328, 0.9999, 0.0554], ["Si", 0.1671, 0.1682, 0.0552], ["Si", 0.3329, 0.4994, 0.0556], ["Si", 0.5, 0.8331, 0.0561], ["Si", 0.4991, 0.3327, 0.0562], ["Si", 0.6664, 0.6668, 0.0559], ["Si", 0.8342, 0.9999, 0.0558], ["Si", 0.6669, 0.1672, 0.056], ["Si", 0.8332, 0.4995, 0.0564], ["Si", 0.0008, 0.8334, 0.0557], ["Si", 0.9995, 0.3328, 0.0559], ["C", 0.1667, 0.5, 0.0699], ["C", 0.3333, 0.8333, 0.0699], ["C", 0.1667, 1.0, 0.0699], ["C", 0.3333, 0.3333, 0.0699], ["C", 0.5, 0.6667, 0.0699], ["C", 0.5, 0.1667, 0.0699], ["C", 0.6667, 0.5, 0.0699], ["C", 0.8333, 0.8333, 0.0699], ["C", 0.6667, 1.0, 0.0699], ["C", 0.8333, 0.3333, 0.0699], ["C", 0.0, 0.6667, 0.0699], ["C", 0.0, 0.1667, 0.0699], ["Si", 0.1667, 0.5, 0.112], ["Si", 0.3333, 0.8333, 0.112], ["Si", 0.1667, 1.0, 0.112], ["Si", 0.3333, 0.3333, 0.112], ["Si", 0.5, 0.6667, 0.112], ["Si", 0.5, 0.1667, 0.112], ["Si", 0.6667, 0.5, 0.112], ["Si", 0.8333, 0.8333, 0.112], ["Si", 0.6667, 1.0, 0.112], ["Si", 0.8333, 0.3333, 0.112], ["Si", 0.0, 0.6667, 0.112], ["Si", 0.0, 0.1667, 0.112], ["C", 0.1667, 0.6667, 0.126], ["C", 0.3333, 0.0, 0.126], ["C", 0.1667, 0.1667, 0.126], ["C", 0.3333, 0.5, 0.126], ["C", 0.5, 0.8333, 0.126], ["C", 0.5, 0.3333, 0.126], ["C", 0.6667, 0.6667, 0.126], ["C", 0.8333, 0.0, 0.126], ["C", 0.6667, 0.1667, 0.126], ["C", 0.8333, 0.5, 0.126], ["C", 0.0, 0.8333, 0.126], ["C", 0.0, 0.3333, 0.126], ["Si", 0.1667, 0.6667, 0.168], ["Si", 0.3333, 0.0, 0.168], ["Si", 0.1667, 0.1667, 0.168], ["Si", 0.3333, 0.5, 0.168], ["Si", 0.5, 0.8333, 0.168], ["Si", 0.5, 0.3333, 0.168], ["Si", 0.6667, 0.6667, 0.168], ["Si", 0.8333, 0.0, 0.168], ["Si", 0.6667, 0.1667, 0.168], ["Si", 0.8333, 0.5, 0.168], ["Si", 0.0, 0.8333, 0.168], ["Si", 0.0, 0.3333, 0.168], ["C", 1.0, 0.5, 0.1818], ["C", 0.1667, 0.8333, 0.1818], ["C", 0.0, 0.0, 0.1818], ["C", 0.1667, 0.3333, 0.1818], ["C", 0.3333, 0.6667, 0.1818], ["C", 0.3333, 0.1667, 0.1818], ["C", 0.5, 0.5, 0.1818], ["C", 0.6667, 0.8333, 0.1818], ["C", 0.5, 1.0, 0.1818], ["C", 0.6667, 0.3333, 0.1818], ["C", 0.8333, 0.6667, 0.1818], ["C", 0.8333, 0.1667, 0.1818], ["Si", 1.0, 0.5, 0.2239], ["Si", 0.1667, 0.8333, 0.2239], ["Si", 0.0, 0.0, 0.2239], ["Si", 0.1667, 0.3333, 0.2239], ["Si", 0.3333, 0.6667, 0.2239], ["Si", 0.3333, 0.1667, 0.2239], ["Si", 0.5, 0.5, 0.2239], ["Si", 0.6667, 0.8333, 0.2239], ["Si", 0.5, 1.0, 0.2239], ["Si", 0.6667, 0.3333, 0.2239], ["Si", 0.8333, 0.6667, 0.2239], ["Si", 0.8333, 0.1667, 0.2239], ["C", 0.1667, 0.6667, 0.2379], ["C", 0.3333, 0.0, 0.2379], ["C", 0.1667, 0.1667, 0.2379], ["C", 0.3333, 0.5, 0.2379], ["C", 0.5, 0.8333, 0.2379], ["C", 0.5, 0.3333, 0.2379], ["C", 0.6667, 0.6667, 0.2379], ["C", 0.8333, 0.0, 0.2379], ["C", 0.6667, 0.1667, 0.2379], ["C", 0.8333, 0.5, 0.2379], ["C", 0.0, 0.8333, 0.2379], ["C", 0.0, 0.3333, 0.2379], ["H", 0.1667, 0.6667, 0.2617], ["H", 0.3333, 0.0, 0.2617], ["H", 0.1667, 0.1667, 0.2617], ["H", 0.3333, 0.5, 0.2617], ["H", 0.5, 0.8333, 0.2617], ["H", 0.5, 0.3333, 0.2617], ["H", 0.6667, 0.6667, 0.2617], ["H", 0.8333, 0.0, 0.2617], ["H", 0.6667, 0.1667, 0.2617], ["H", 0.8333, 0.5, 0.2617], ["H", 0.0, 0.8333, 0.2617], ["H", 0.0, 0.3333, 0.2617], ["O", 0.6458, 0.0364, 0.9065], ["O", 0.6866, 0.6979, 0.701], ["O", 0.9626, 0.5114, 0.7449], ["Ti", 0.245, 0.7185, 0.796], ["Ga", 0.1718, 0.7408, 0.9241], ["Ti", 0.0501, 0.7642, 0.8369], ["O", 0.2728, 0.4466, 0.6967], ["N", 0.005, 0.8391, 0.6924], ["Ti", 0.6676, 0.5091, 0.7124], ["O", 0.0115, 0.5115, 0.6458], ["N", 0.4995, 0.4489, 0.7987], ["O", 0.4524, 0.0485, 0.8582], ["Ga", 0.8435, 0.0697, 0.7335], ["Ga", 0.6306, 0.6374, 0.7825], ["N", 0.1194, 0.9558, 0.8503], ["O", 0.3551, 0.6783, 0.9636], ["N", 0.6588, 0.3659, 0.7409], ["Ti", 0.8279, 0.6673, 0.8928], ["O", 0.2375, 0.7059, 0.7547], ["N", 0.3373, 0.1733, 0.9599], ["O", 0.6843, 0.0381, 0.813], ["O", 0.5497, 0.1817, 0.7912], ["O", 0.4823, 0.4952, 0.6452], ["N", 0.3584, 0.4061, 0.9155], ["Ti", 0.033, 0.2415, 0.7826], ["O", 0.5054, 0.3562, 0.6928], ["O", 0.7142, 0.9055, 0.7538], ["Ga", 0.9793, 0.3229, 0.9399], ["Ga", 0.5154, 0.1976, 0.6751], ["Ga", 0.3854, 0.3991, 0.8324], ["O", 0.6427, 0.3054, 0.6454], ["O", 0.006, 0.9902, 0.6465], ["O", 0.681, 0.4995, 0.9147], ["Ti", 0.6614, 0.9935, 0.9449], ["N", 0.1499, 0.3645, 0.9605], ["O", 0.8273, 0.155, 0.9631], ["Ti", 0.3208, 0.0728, 0.8781], ["Ti", 0.3461, 0.4849, 0.7753], ["Ga", 0.3464, 0.3522, 0.6688], ["N", 0.4881, 0.6209, 0.7523], ["O", 0.6597, 0.3491, 0.9644], ["O", 0.0272, 0.9995, 0.9633], ["Ti", 0.7373, 0.2266, 0.7924], ["Ti", 0.6891, 0.0323, 0.6718], ["Ga", 0.2943, 0.5245, 0.9377], ["N", 0.251, 0.6342, 0.9068], ["O", 0.6672, 0.1724, 0.695], ["O", 0.2075, 0.7418, 0.8419], ["O", 0.8347, 0.6495, 0.9654], ["O", 0.4854, 0.2146, 0.9032], ["N", 0.9736, 0.0545, 0.7973], ["O", 0.3218, 0.6728, 0.6465], ["O", 0.0361, 0.1385, 0.7424], ["Ti", 0.2072, 0.2778, 0.7262], ["Ti", 0.8301, 0.8491, 0.6754], ["O", 0.3001, 0.5879, 0.8039], ["O", 0.3502, 0.0085, 0.6875], ["Ti", 0.2711, 0.6247, 0.866], ["O", 0.2429, 0.9282, 0.9077], ["N", 0.1672, 0.4085, 0.753], ["O", 0.1635, 0.1107, 0.9044], ["O", 0.1773, 0.6612, 0.6933], ["Ti", 0.8854, 0.5748, 0.7739], ["Ti", 0.9503, 0.2977, 0.8553], ["O", 0.883, 0.6488, 0.8543], ["Ti", 0.5041, 0.9408, 0.8337], ["Ti", 0.165, 0.9949, 0.6734], ["Ti", 0.8187, 0.5019, 0.9424], ["Ga", 0.5839, 0.7696, 0.7248], ["O", 0.3354, 0.1742, 0.6457], ["O", 0.8123, 0.3262, 0.92], ["O", 0.4631, 0.7845, 0.8534], ["O", 0.7702, 0.6372, 0.7572], ["O", 0.0483, 0.7164, 0.7958], ["Ti", 0.9944, 0.6826, 0.6717], ["Ti", 0.661, 0.2089, 0.8958], ["O", 0.8485, 0.6798, 0.6465], ["O", 0.5014, 0.8456, 0.6971], ["O", 0.8169, 0.1547, 0.6446], ["O", 0.5215, 0.0047, 0.9642], ["Ti", 0.3471, 0.8301, 0.6742], ["O", 0.0717, 0.4816, 0.8559], ["N", 0.8191, 0.2138, 0.7547], ["O", 0.3164, 0.4733, 0.8608], ["O", 0.1719, 0.8409, 0.9611], ["O", 0.9337, 0.2865, 0.8111], ["O", 0.9698, 0.647, 0.9151], ["O", 0.206, 0.2966, 0.8059], ["O", 0.7055, 0.7653, 0.8119], ["Ti", 0.1357, 0.4714, 0.6718], ["O", 0.7596, 0.2522, 0.8611], ["O", 0.4988, 0.4886, 0.9648], ["N", 0.1642, 0.8297, 0.6486], ["O", 0.8224, 0.5139, 0.6964], ["O", 0.1686, 0.3457, 0.6453], ["Ga", 0.7716, 0.9385, 0.7957], ["O", 0.2068, 0.1768, 0.6917], ["Ti", 0.7949, 0.3304, 0.7232], ["Ti", 0.1823, 0.0236, 0.9414], ["Ga", 0.5131, 0.3117, 0.7721], ["O", 0.3126, 0.2326, 0.8556], ["O", 0.5048, 0.9819, 0.6461], ["Ti", 0.1112, 0.1116, 0.8279], ["O", 0.7967, 0.4291, 0.7981], ["O", 0.3455, 0.2938, 0.7515], ["O", 0.6703, 0.8476, 0.9635], ["O", 0.9731, 0.4843, 0.9634], ["O", 0.0453, 0.3076, 0.9011], ["O", 0.3991, 0.8901, 0.7992], ["O", 0.0005, 0.3838, 0.6998], ["Ga", 0.989, 0.9877, 0.8797], ["Ti", 0.142, 0.5494, 0.7323], ["N", 0.0137, 0.1512, 0.8569], ["Ti", 0.4822, 0.3602, 0.9351], ["Ti", 0.2098, 0.302, 0.8891], ["N", 0.8131, 0.9945, 0.6949], ["O", 0.6909, 0.8525, 0.6466], ["N", 0.8467, 0.8375, 0.8992]]}, "definitions": "The barrier for holes is the channel's valence edge less the insulator's, and that for electrons is the insulator's conduction edge less the channel's. By our own rule, the glass's valence edge passes over one filled level for every 20 anions, which in oxides usually puts it 0.2 to 0.7 eV under the highest, and with nitrogen can put it further. Its conduction edge passes over up to as many empty levels that are spread over fewer than ten atoms.", "run_times": ["r²SCAN and HSE06 on the channel's crystal (8 atoms): 8 s on 16 vCPUs (Intel Xeon).", "melt, quench and vibrations of the glass with PET-MAD, 6 runs (110 atoms): 1,100 to 2,588 s each on 4 vCPUs (AMD EPYC, Intel Xeon).", "r²SCAN relaxation of the glass in the DFT code, 6 runs (110 atoms): 147 to 599 s each on 16 vCPUs (Intel Xeon).", "levels of the glass in the DFT code, once with HSE06 and twice with dielectric-dependent PBE0, 6 runs (110 atoms): 507 to 855 s each on 16 vCPUs (Intel Xeon).", "melt and quench of the insulator on the channel with PET-MAD, 10 runs (286 atoms): 1,445 to 2,382 s each on 16 vCPUs (AMD EPYC).", "r²SCAN relaxation of the stack in the DFT code, 10 runs (382 atoms): 236 to 511 s each on 16 vCPUs (Intel Xeon)."]}